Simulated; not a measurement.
{"formula": "VRe", "space_group": "Pm-3m", "property": "relaxed structure and formation energy", "method": {"name": "r²SCAN", "program": "our DFT code", "known_error": "On alloys and other crystals with few anions or none in our tests, it missed measured formation enthalpies by 0.05 eV per atom and volumes by 1.5% on average. Its competing phases and elements may have used any of our builds. Put on one zero, their energies agreed within 0.13 meV per atom in nine of ten, but about one magnetic run in fifty ended in another state."}, "notes": ["A learned potential took the relaxation's first steps, and DFT finished it. No distortion of lower symmetry was looked for, except any that an order of spins or orbitals brings, so the crystal may be unstable against one.", "The values with spin–orbit coupling rest on a further run, with no atom moved. All the others leave it out. In our tests on six compounds, our DFT code and VASP differed by 0.01 eV per atom on average in the coupling's effect on the formation energy.", "The hull is built from a list of measured and predicted phases of these elements, in the same method. Most of those were relaxed by a learned potential and then loosely by DFT, which in a few left the potential's cell as it was.", "In our tests the cohesive energies of 22 transition metals missed by 0.4 eV per atom on average, and a compound carries its elements' errors in proportion.", "The states at the Fermi level are averaged over about 0.1 eV.", "The formation energy is relative to bcc V and hcp Re."], "structure": {"cell": {"a": 3.021}, "sites": [["V", "1a", 0, 0, 0], ["Re", "1b", 0.5, 0.5, 0.5]], "relaxed_in": "r²SCAN", "before_relaxation": {"source": "a calculated one from the Open Quantum Materials Database", "space_group": "Pm-3m", "cell": {"a": 3.024}, "sites": [["V", "1a", 0, 0, 0], ["Re", "1b", 0.5, 0.5, 0.5]]}}, "values": {"formation_energy_eV_per_atom": -0.438, "energy_above_hull_meV_per_atom": 0, "cohesive_energy_eV_per_atom": 6.55, "band_gap_eV": 0.0, "states_at_fermi_level_per_eV_per_atom": 0.43, "unenhanced_sommerfeld_coefficient_mJ_per_K2_per_mol_of_atoms": 1.02, "density_g_per_cm3": 14.28, "volume_Å3_per_atom": 13.79, "magnetic_order": "none", "formation_energy_with_spin_orbit_eV_per_atom": -0.421, "band_gap_with_spin_orbit_eV": 0.0, "states_at_fermi_level_with_spin_orbit_per_eV_per_atom": 0.38, "dimensions_of_bonding": 3, "is_polar": false, "nearest_neighbours_Å": {"V–Re": 2.62}, "neighbours": {"V": "8 Re at 2.62 Å and 6 V at 3.02 Å", "Re": "8 V at 2.62 Å and 6 Re at 3.02 Å"}, "lowest_mixture_of_other_formulas": [{"formula": "V7Re5", "space_group": "Cmmm", "share_of_atoms": 0.545, "formation_energy_eV_per_atom": -0.426, "structure_is_by_analogy": true}, {"formula": "V2Re3", "space_group": "I4/mmm", "share_of_atoms": 0.455, "formation_energy_eV_per_atom": -0.32, "structure_is_from": "Alexandria"}], "energy_above_that_mixture_meV_per_atom": -61}, "notes_on_the_results": {"notes": ["Learned potentials relaxed some other structures of this formula and put them higher, and DFT didn't calculate them. The nearest is in space group Cmmm, and is estimated to lie about 100 meV per atom higher.", "The relaxed crystal is itself among the listed phases, one built by analogy with a form of VTc.", "No lower state came from starting with parallel or opposed spins."]}, "run_times": {"relaxation_and_ground_state": ["The learned potential PET-OMat, first guess at the structure, which DFT may not use (2 atoms): 6 s on 4 vCPUs (AMD EPYC).", "Our DFT code, r²SCAN single point, 7 runs: from 3 s (2 atoms, 500 k-points, spin-polarised) to 5 s (4 atoms, 1,024 k-points, spin-polarised, light settings) on 4 vCPUs (AMD EPYC), summing to 28 s.", "Our DFT code, r²SCAN relaxation, 2 runs (2 atoms): 4 s (3,456 k-points, 4 steps) and 8 s (8,788 k-points, 5 steps) on 4 vCPUs (AMD EPYC).", "Our DFT code, r²SCAN single point with band energies (2 atoms, 1,458 k-points, bands at 248 k-points): 7 s on 4 vCPUs (Intel Xeon).", "Our DFT code, r²SCAN single point with density of states (2 atoms, 5,324 k-points): 4 s on 4 vCPUs (AMD EPYC).", "Our DFT code, r²SCAN+SOC single point with density of states (2 atoms, 5,324 k-points): 6 s on 4 vCPUs (AMD EPYC).", "Together these used 4.2 vCPU-minutes."]}}